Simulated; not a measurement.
{"formula": "C14H10AgN5O3S2", "space_group": "P2/c", "property": "effective masses", "method": {"name": "r²SCAN+rVV10 without spin–orbit coupling or phonons, as the bare bands' conductivity masses, averaged over each edge's carriers at 300 K", "program": "The DFT code and BoltzTraP2 26.3.1"}, "notes": ["A carrier's mass is the harmonic mean over directions.", "The distance to the next band is the least at one k-point, among the states within 0.1 eV of the edge.", "A density-of-states mass gives the effective density of states at 300 K, and can lie under the conductivity mass where a band isn't parabolic.", "Values are capped at 50 mₑ. A heavier mass is only rough, and the interpolation's noise can make it far too light.", "Coordinates of k are in the reciprocal axes of the conventional cell.", "The remaining notes are on the crystal's structure and ground state.", "r²SCAN+rVV10 puts Cu's and Ag's filled d levels too high, so such a compound's gap is typically 0.6 to 1.1 eV too narrow, and can close."], "caution": "Some of these results are doubtful; see the notes after them.", "values": {"electron_mass_mₑ": 6.1, "electron_masses_by_direction_mₑ": {"at 4° from the normal to the bc plane": 3.4, "at 4° from c": 6.8, "along b": 20}, "electron_density_of_states_mass_mₑ": 4.2, "effective_density_of_conduction_states_at_300_K_per_cm3": 2.2e+20, "conduction_bottom_at": "zone-boundary point k = (0.5, 0.5, 0)", "distance_to_the_next_conduction_band_eV": 0.0, "hole_mass_mₑ": 13, "hole_masses_by_direction_mₑ": {"along a": 5.2, "along b": 48, "normal to the ab plane": "over 50"}, "hole_density_of_states_mass_mₑ": 8.1, "effective_density_of_valence_states_at_300_K_per_cm3": 5.8e+20, "valence_top_at": "zone-boundary point k = (0, 0.5, 0)", "distance_to_the_next_valence_band_eV": 0.0}, "structure": {"cell": {"a": 3.665, "b": 7.841, "c": 25.861, "beta": 94.69}, "sites": [["Ag", "2e", 0, 0.1222, 0.25], ["C", "4g", 0.0141, 0.4867, 0.0739], ["C", "4g", 0.0495, 0.4576, 0.5241], ["C", "4g", 0.1242, 0.3931, 0.6126], ["C", "4g", 0.2443, 0.2451, 0.5918], ["C", "4g", 0.3406, 0.0669, 0.1032], ["C", "4g", 0.4389, 0.1023, 0.8331], ["C", "4g", 0.4992, 0.1619, 0.3571], ["O", "2e", 0, 0.6731, 0.25], ["O", "4g", 0.1589, 0.4329, 0.2873], ["N", "2e", 0, 0.5133, 0.25], ["N", "4g", 0.3617, 0.0552, 0.3179], ["N", "4g", 0.3783, 0.1014, 0.6189], ["H", "4g", 0.0994, 0.3633, 0.4175], ["H", "4g", 0.106, 0.4137, 0.6537], ["H", "4g", 0.1974, 0.1, 0.0665], ["H", "4g", 0.365, 0.2169, 0.8114], ["H", "4g", 0.477, 0.2983, 0.3531], ["S", "4g", 0.23, 0.2527, 0.5248]], "relaxed_in": "r²SCAN+rVV10", "starting_structure": "a measured one from the Crystallography Open Database"}, "ground_state": {"method": "r²SCAN+rVV10", "program": "dft", "energy_above_hull_meV_per_atom": 380, "magnetic_order": "none"}, "notes_on_the_results": {"notes": ["Holes, whose edge lies at the zone-boundary point k = (0, 0.5, 0): 5.23 mₑ along a, 47.7 along b and 56 normal to the ab plane, with a harmonic mean of 13.0. Their density-of-states mass, with all bands and valleys, is 8.08 mₑ. At the edge's own wavevector, the next band lies 0.01 eV lower. Among the states within 0.1 eV of the edge, that vertical distance falls to zero.", "The remaining notes are on the crystal's structure and ground state.", "Its volume ends 6% smaller than in the measured structure from which it began. The calculation leaves out thermal and zero-point expansion."], "on_the_method": {"known_error": "We have no test on bands as narrow as its electrons' and holes', whose masses depend strongly on the functional, and whose real carriers often hop as small polarons."}}, "run_times": {"this_property": ["r²SCAN+rVV10 single point with band energies, 5 runs (70 atoms, 21 k-points): from 14 s (bands at 12 k-points) to 1.8 min (bands at 320 k-points) on 16 vCPUs (AMD EPYC), summing to 5.3 min.", "BoltzTraP2, band interpolation and Boltzmann transport (70 atoms, 8 bands, 173 irreducible k-points): 3 s on 4 vCPUs (AMD EPYC).", "Together these used 86 vCPU-minutes."]}}